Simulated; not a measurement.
{"formula": "AgSb4", "space_group": "P2_1/c", "property": "optical response and colour of a metal", "method": {"name": "r²SCAN+rVV10", "program": "dft", "known_error": "In our tests on 21 metals, its reflectance near 633 nm missed the measured one by 4 percentage points in the median, but by 19 to 28 in copper, TiN and AuAl₂, and in an earlier test by 38 in VN."}, "notes": ["The spectrum is that of independent particles, without local fields or spin–orbit coupling. The free electrons' damping isn't calculated, but taken as 0.1 eV. The transitions between bands are smeared by 0.1 eV, and their lifetimes, which would smooth peaks and dips, are left out.", "A reflectance is a flat surface's at normal incidence, and the colour is that of its mirror reflection in daylight. They and ε are means over polarisations. The film is free-standing and has that mean ε, and the sunlight is AM1.5G. The sphere is far smaller than the wavelength, and a value for a range is a mean over photon energy.", "r²SCAN+rVV10 puts the filled d bands of Ag too high, so any transitions from them begin too low, in a true metal by some tenths of an eV.", "The lowest plasmon is taken as the first energy at which ε₁ rises through zero with an ε₂ under 2, or under 5 if that zero is sharp. The strongest peak of energy loss can lie far higher. Over 8 eV ε₁ often grazes zero, so the plasmon can be many eV wide, and another zero could have counted. Its energy hasn't been tested against measurement."], "values": {"unscreened_plasma_energy_of_free_electrons_eV": 3.06, "least_unscreened_plasma_energy_over_polarisations_eV": 2.8, "polarisation_of_plasmon_and_onset": "in the direction in which the crystal conducts best", "lowest_plasmon_eV": 14.99, "interband_onset_eV": null, "reflectance_percent": {"450 nm": 51, "550 nm": 51, "633 nm": 49, "650 nm": 49}, "permittivity_at_633_nm": {"ε1": 11, "ε2": 21}, "interband_ε2": {"0.5 eV": 28, "0.75 eV": 22, "1 eV": 18, "1.25 eV": 17, "1.5 eV": 17, "2 eV": 21, "3 eV": 20, "5 eV": 6.3}, "colour_CIELAB": {"L*": 76, "a*": -1, "b*": 0, "C*": 1}, "sunlight_absorbed_by_an_opaque_piece_percent": 50, "daylight_through_a_10_nm_film_percent": 20, "width_of_hyperbolic_range_eV": 0.0, "absorption_of_a_small_sphere_in_water_um2_per_um3": {"400 to 700 nm": 11, "700 to 1350 nm": 5.0}, "mean_interband_ε2_from_800_to_2500_nm": 20}, "structure": {"cell": {"a": 5.976, "b": 5.999, "c": 8.319, "beta": 99.95}, "sites": [["Ag", "2a", 0, 0, 0], ["Sb", "4e", 0.1979, 0.1916, 0.7478], ["Sb", "4e", 0.3759, 0.6613, 0.0755]], "relaxed_in": "r²SCAN+rVV10", "starting_structure": "a calculated one from the Alexandria database"}, "ground_state": {"method": "r²SCAN+rVV10", "program": "dft", "energy_above_hull_meV_per_atom": 95, "magnetic_order": "none"}, "notes_on_the_results": {"notes": ["The free electrons' plasma energy is 3.06 eV (3.4 along c, 2.9 along b and 2.8 perpendicular to the bc plane). The plasmon is given for light polarised in the direction in which the crystal conducts best. That polarisation's ε₁ first rises through zero at 0.98 eV, but with an ε₂ of 18 that is too damped to count as a plasmon. The lowest zero that is sharp, or has little loss, is the plasmon at 14.99 eV.", "Up to 8 eV, the mean ε₂ of the transitions between bands has a local peak of 22 at 2.2 eV. For light polarised in the direction in which the crystal conducts best, the ε₂ of the transitions between bands is already over 1 at 0.3 eV, the lowest energy that is looked at, so no onset is given. A clear window, in which it stays under 1 just above the plasmon, is looked for only where the plasmon lies under 5 eV.", "At 633 nm, depending on the polarisation, the reflectance runs from 46 to 52%, a contrast of 6 points.", "The absorption of a small sphere of it in water has no strong, clear peak between 0.5 and 5 eV, but rises to 79 μm² per μm³ by 5 eV. The sphere's plasmon needs ε₁ near −3.5 and a small ε₂.", "From 2.85 eV to 3.67 eV, ε₁ is negative for one polarisation and positive for another, and that is the widest of several such stretches. But to count as hyperbolic it has to be larger in size than ε₂ in both, and no such range is 0.05 eV wide. Within that stretch it comes nearest at 3.22 eV, where ε is −4.8 + 24i along a and 3.1 + 15i perpendicular to the ab plane."]}, "run_times": {"this_property": ["r²SCAN+rVV10 single point with independent-particle optics (10 atoms, 200 k-points, 100-point k-mesh for the optics, 160 bands, k·p interpolation between the k-points): 38 s on 16 vCPUs (AMD EPYC)."]}}